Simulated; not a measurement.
{"formula": "KF", "space_group": "Fm-3m", "property": "sound speeds, the Debye temperature, and rough estimates of the thermal conductivity", "method": {"name": "Christoffel's equation for sound, starting from the crystal as relaxed in MS2", "program": "VASP 6.6.1", "run_in": "MS2", "by_quantity": ["Debye temperature, longitudinal speed of sound, transverse speed of sound: MS2, from the elastic constants"], "in_general": "The elastic constants, from strained cells in the ground state's own method, give the speeds and the Debye temperature. Cahill's model gives the conductivity of a glass, and Slack's formula a rough one for the crystal, with no scattering calculated and the anharmonicity guessed from Poisson's ratio. In our test on 51 measured crystals, with r²SCAN's elastic constants, Slack's was typically off by a factor of 2.6, either way. The ground state's own program gives the stresses. Our own scripts fit the elastic constants to them, and apply the published formulas."}, "structure": {"cell": {"a": 5.331}, "sites": [["K", "4a", 0, 0, 0], ["F", "4b", 0.5, 0.5, 0.5]], "relaxed_in": "MS2", "starting_structure": "a measured one from the Crystallography Open Database"}, "values": {"longitudinal_sound_speed_of_a_polycrystal_in_km/s": 4.78, "shear_sound_speed_of_a_polycrystal_in_km/s": 2.68, "Debye_mean_of_the_sound_speeds_in_km/s": 2.94, "highest_sound_speed_in_any_direction_in_km/s": 5.32, "lowest_sound_speed_in_any_direction_in_km/s": 2.29, "acoustic_impedance_of_a_polycrystal_in_MRayl": 12.2, "Debye_temperature_from_the_elastic_constants_in_K": 328, "least_lattice_thermal_conductivity_at_300_K_by_Cahill's_model_in_W/(m_K)": 0.73, "lattice_thermal_conductivity_at_300_K_by_Slack's_formula_in_W/(m_K)": 7.0}, "notes_on_the_results": {"notes": ["Sound, from the elastic constants by VASP's MS2: in a polycrystal 4.78 km/s lengthwise and 2.68 in shear, from a bulk modulus of 33.8 GPa, a shear modulus of 18.2 GPa and a density of 2.55 g/cm³. Its acoustic impedance is 12.2 MRayl.", "The three waves' speeds in km/s are 5.32, 2.29 and 2.29 along a. Over all directions they range from 2.29 to 5.32.", "Debye temperature: 328 K, from a mean speed of 2.94 km/s, which is over the single crystal's directions and weights the slowest waves most.", "Cahill's model gives 0.73 W/(m K) at 300 K for the conductivity that its lattice would have as a glass, which is roughly the least that it could have.", "Slack's formula gives 7 W/(m K) at 300 K, for 2 atoms in the primitive cell and a Grüneisen parameter of 1.61, which is only guessed from Poisson's ratio, 0.27. No scattering of phonons was calculated."]}, "run_times": {"this_calculation": ["The learned potential PET-OMat, finite-difference Hessian to precondition DFT's relaxation, 2 runs (2 atoms): 1 s each on 4 vCPUs (AMD EPYC).", "VASP, MS2 relaxation in a fixed cell for the elastic constants, 2 runs (2 atoms, 8×8×8 k-mesh, 1 step): 23 to 26 s each on 4 vCPUs (AMD EPYC).", "Together these used 3.4 vCPU-minutes."]}}